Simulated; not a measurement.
{"formula": "KCu4AsS4", "space_group": "P2_1", "property": "relaxed structure and ground state", "method": {"name": "LAK", "program": "VASP 6.6.1", "in_general": "The crystal is relaxed with density functional theory in VASP, a plane-wave PAW code, using LAK, a meta-GGA functional, with spin. DFT starts from a learned potential's guess (PET-MAD or PET-OMat) where that lies near the starting structure, and from the starting structure too where the guess goes far. A few collinear magnetic orders are tried wherever a moment survives, and the relaxation keeps the starting symmetry unless such an order lowers it. All this is at 0 K, for perfectly ordered crystals, without zero-point energy, spin–orbit coupling, a Hubbard U or long-range dispersion forces. VASP gives the energies, forces and stresses, and our own optimiser moves the atoms and the cell, with the stress corrected for the finite cutoff."}, "values": {"volume_Å3_per_atom": 20.57, "density_g_per_cm3": 4.01, "formation_energy_eV_per_atom": -0.515, "band_gap_eV": 1.62, "least_direct_gap_eV": 1.7, "magnetic_order": "none"}, "structure": {"cell": {"a": 6.603, "b": 6.566, "c": 9.766, "beta": 103.64}, "sites": [["K", "2a", 0.1677, 0, 0.1368], ["Cu", "2a", 0.1309, 0.5133, 0.3832], ["Cu", "2a", 0.2053, 0.1699, 0.5422], ["Cu", "2a", 0.4171, 0.1299, 0.8816], ["Cu", "2a", 0.4817, 0.887, 0.5078], ["As", "2a", 0.3013, 0.6529, 0.7534], ["S", "2a", 0.042, 0.4679, 0.5996], ["S", "2a", 0.1135, 0.9129, 0.8121], ["S", "2a", 0.3389, 0.4524, 0.9477], ["S", "2a", 0.441, 0.646, 0.3436]], "relaxed_in": "LAK", "starting_structure": "a measured one from the Crystallography Open Database", "before_relaxation": {"space_group": "P2_1", "cell": {"a": 6.616, "b": 6.387, "c": 9.557, "beta": 103.38}, "sites": [["K", "2a", 0.1787, 0, 0.1367], ["Cu", "2a", 0.1379, 0.4965, 0.3891], ["Cu", "2a", 0.2065, 0.1414, 0.5634], ["Cu", "2a", 0.426, 0.1211, 0.8755], ["Cu", "2a", 0.4773, 0.8515, 0.5144], ["As", "2a", 0.2947, 0.6365, 0.7478], ["S", "2a", 0.035, 0.4436, 0.6034], ["S", "2a", 0.1169, 0.9042, 0.8069], ["S", "2a", 0.3341, 0.4398, 0.9491], ["S", "2a", 0.4385, 0.6191, 0.3415]]}}, "measured": ["Measured at an unlisted temperature: a = 6.616 Å, b = 6.387 Å, c = 9.557 Å and β = 103.38° (Yao et al., Journal of Solid State Chemistry, 2012; COD 1562758). The relaxed volume is 4.7% larger. In the measured cell, the relaxed fractional coordinates put every atom within 0.22 Å of its measured place."], "notes_on_the_results": {"notes": ["Relaxed KCu₄AsS₄: space group P2_1, 20 atoms in the primitive cell, 20.57 Å³ per atom, 4.01 g/cm³", "Neighbours: K has 7 S at 3.16 to 3.81 Å, 3 Cu (1 at 3.40, 1 at 3.70 and 1 at 3.80 Å) and 2 As at 3.56 and 3.65 Å [2 more S at 4.31 to 4.36 Å]. Cu1 has 4 S (1 at 2.29, 2 at 2.34 and 1 at 3.21 Å) and 3 Cu (1 at 2.66, 1 at 2.70 and 1 at 2.72 Å) [CuS₄, with angles of 84 to 128°; 1 more S at 3.77 Å]. Cu2 has 3 S (1 at 2.30, 1 at 2.34 and 1 at 2.36 Å) and 4 Cu at 2.65 to 2.72 Å. Cu3 has 4 S at 2.31 to 2.59 Å [CuS₄ tetrahedron, uneven bonds, angles 103 to 115°]. Cu4 has 2 S at 2.22 Å (171° apart) and 3 Cu (1 at 2.65, 1 at 2.66 and 1 at 2.68 Å). As has 3 S (1 at 2.26, 1 at 2.27 and 1 at 2.33 Å) and 2 K at 3.56 and 3.65 Å. S1 has 4 Cu (3 at 2.30 to 2.36 and 1 at 3.21 Å), 1 As at 2.33 Å and 1 K at 3.20 Å. S2 has 1 As at 2.26 Å, 2 Cu at 2.29 and 2.42 Å and 2 K at 3.16 and 3.39 Å. S3 has 1 As at 2.27 Å, 2 Cu at 2.31 and 2.34 Å and 3 K (1 at 3.27, 1 at 3.56 and 1 at 3.81 Å). S4 has 5 Cu (2 at 2.22, 2 at 2.34 and 1 at 2.59 Å) and 1 K at 3.32 Å.", "DFT ends in this structure both from the starting structure and from a learned potential's guess.", "Formation energy: −0.515 eV per atom, from bcc K (space group Im-3m), fcc Cu (space group Fm-3m), grey As (space group R-3m) and orthorhombic S₈ (space group Fddd).", "Magnetism: no moments survive from a start with parallel spins.", "Band gap (LAK): 1.62 eV, indirect, from a point near k = (0.15, 0, −0.14) to the zone-boundary point k = (0, 0, 0.5). The least direct gap is 1.70 eV, at the zone-boundary point k = (0, 0, 0.5). Here k is in the reciprocal axes of the conventional cell."]}, "run_times": {"this_calculation": ["VASP, LAK single point, 2 runs (20 atoms, 12 k-points, spin-polarised, light settings): 4.5 to 4.6 min each on 4 vCPUs (AMD EPYC).", "VASP, LAK single point (20 atoms, 48 k-points): 2.6 min on 16 vCPUs (AMD EPYC).", "The learned potential PET-OMat, finite-difference Hessian to precondition DFT's relaxation, 2 runs (20 atoms): 11 to 12 s each on 4 vCPUs (AMD EPYC).", "VASP, LAK relaxation, 2 runs (20 atoms, 12 k-points): 23 min (18 steps) and 29 min (20 steps) on 16 vCPUs (AMD EPYC).", "VASP, LAK single point with band energies (20 atoms, 24 k-points, bands at 122 k-points): 10 min on 16 vCPUs (AMD EPYC).", "Together these used 18 vCPU-hours."]}}